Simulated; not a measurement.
{"formula": "MgV4O10", "space_group": "P-1", "property": "electric field gradients and quadrupole couplings", "method": {"name": "r²SCAN+U (U = 1 eV on V)", "program": "dft", "known_error": "In our tests on 74 crystals, none a known magnet or with a U, 83 quadrupole couplings lay typically 10% from the measured ones, but small ones can be far off, and in four salts with nearly degenerate d orbitals Fe's Mössbauer splittings were mostly 1.6 to 3 times too large."}, "notes": ["The gradients are for atoms at rest. Vzz is the tensor's principal value of largest size. A coupling is the size of eQVzz/h, for the isotope's tabulated quadrupole moment Q (Stone, IAEA, INDC(NDS)-0833, 2021). A site's number counts its element's sites in the structure's order.", "The gradients are those of the magnetic state, whose order, uneven filling of the orbitals or slight distortion can give a site a gradient or an asymmetry that the structure's symmetry forbids. Where it makes a site's atoms differ, the largest is given. An NQR line leaves out the hyperfine field of that order, which would split it.", "The remaining notes are on the crystal's structure and ground state.", "r²SCAN+U can choose the wrong magnetic order, or give one to a crystal that really has none.", "A U can give moments to a compound with one d electron that really has none, as it does the metal SrVO₃, and VO₂, whose ions really pair."], "caution": "The crystal's structure or ground state is in some doubt; see the notes after the results.", "structure": {"cell": {"a": 4.971, "b": 6.514, "c": 6.553, "alpha": 79.54, "beta": 91.04, "gamma": 89.53}, "sites": [["Mg", "1a", 0, 0, 0], ["V", "2i", 0.422, 0.6943, 0.8363], ["V", "2i", 0.4422, 0.1993, 0.7034], ["O", "2i", 0.1085, 0.743, 0.8721], ["O", "2i", 0.1184, 0.161, 0.7216], ["O", "2i", 0.3962, 0.0352, 0.1776], ["O", "2i", 0.471, 0.7198, 0.5456], ["O", "2i", 0.4904, 0.3952, 0.8625]], "relaxed_in": "r²SCAN+U (U = 1 eV on V)", "starting_structure": "a calculated one from the Materials Project"}, "values": {"sites": {"Mg": {"Vzz_1e21_V_per_m2": 2.33, "asymmetry": 0.68, "isotope": "25Mg", "quadrupole_coupling_size_MHz": 11.2, "highest_NQR_line_MHz": 3.13}, "V1": {"Vzz_1e21_V_per_m2": 8.94, "asymmetry": 0.29, "Vzz_axis": "at 13° to its shortest bond (to O)", "isotope": "51V", "quadrupole_coupling_size_MHz": 11.2, "highest_NQR_line_MHz": 2.39}, "V2": {"Vzz_1e21_V_per_m2": -4.41, "asymmetry": 0.78, "Vzz_axis": "at 50° to its shortest bond (to O)", "isotope": "51V", "quadrupole_coupling_size_MHz": 5.55, "highest_NQR_line_MHz": 1.11}, "O1": {"Vzz_1e21_V_per_m2": -1.17, "asymmetry": 0.63, "isotope": "17O", "quadrupole_coupling_size_MHz": 0.723, "highest_NQR_line_MHz": 0.203}, "O2": {"Vzz_1e21_V_per_m2": 1.48, "asymmetry": 0.51, "isotope": "17O", "quadrupole_coupling_size_MHz": 0.913, "highest_NQR_line_MHz": 0.262}, "O3": {"Vzz_1e21_V_per_m2": -4.79, "asymmetry": 0.33, "isotope": "17O", "quadrupole_coupling_size_MHz": 2.96, "highest_NQR_line_MHz": 0.87}, "O4": {"Vzz_1e21_V_per_m2": 3.66, "asymmetry": 0.67, "isotope": "17O", "quadrupole_coupling_size_MHz": 2.27, "highest_NQR_line_MHz": 0.633}, "O5": {"Vzz_1e21_V_per_m2": -4.8, "asymmetry": 0.43, "isotope": "17O", "quadrupole_coupling_size_MHz": 2.97, "highest_NQR_line_MHz": 0.862}}}, "ground_state": {"method": "r²SCAN+U", "program": "dft", "energy_above_hull_meV_per_atom": 74, "magnetic_order": "ferromagnetic", "kind_of_order_is_decided_in_this_method": false}, "notes_on_the_results": {"notes": ["By Löwdin's projections, V1's d orbitals hold 3.23 electrons, and dxy + dx²−y² − (dxz + dyz)/2 − dz² is +0.31, with z along the axis of Vzz; V2's d orbitals hold 3.23 electrons, and dxy + dx²−y² − (dxz + dyz)/2 − dz² is −0.15, with z along the axis of Vzz. These counts move charge from anions to cations, so they compare only between sites with like neighbours, and to about 0.03 electron. A positive imbalance makes Vzz more positive, but uneven p orbitals, which aren't counted, often outweigh it.", "The remaining notes are on the crystal's structure and ground state.", "Another structure of this formula, one from the Materials Project in space group P-1 too but with its atoms arranged differently, lies 54 meV per atom below the crystal.", "The magnetic order is undecided, since the lowest states are too close to rank with confidence.", "The gap depends on the order: in r²SCAN+U and on the same k-points, another state, with opposed spins and no net moment, has a gap that is 0.17 eV wider.", "The electrons with a U may settle in several states, and this is the lowest that a search found in this cell."]}, "run_times": {"this_property": ["r²SCAN+U single point with electric field gradients (15 atoms, 192 k-points, spin-polarised): 33 s on 16 vCPUs (AMD EPYC).", "r²SCAN+U single point (15 atoms, 192 k-points, spin-polarised): 37 s on 16 vCPUs (AMD EPYC).", "Together these used 19 vCPU-minutes."]}}